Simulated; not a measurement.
{"formula": "BaMn2O3", "space_group": "Immm", "property": "altermagnetism and spin splitting", "method": {"name": "r²SCAN+U (U = 1.7 eV on Mn)", "program": "dft", "known_error": "Its classing of a given order agreed with a second analysis for all 137 antiferromagnets in our tests, so it is as sure as the calculated order and structure."}, "notes": ["In the calculated order, spins are opposed in half of the Mn–Mn pairs at 3.13 Å and in all at 3.55 Å. The real crystal's pattern can be another.", "The remaining notes are on the crystal's structure and ground state.", "In our tests on oxides of divalent Mn or Ni, the gap in r²SCAN with a U was mostly too narrow, by up to 1.8 eV.", "r²SCAN+U can choose the wrong magnetic order, or give one to a crystal that really has none."], "caution": "The crystal's structure or ground state is in some doubt; see the notes after the results.", "structure": {"cell": {"a": 3.546, "b": 4.381, "c": 10.973}, "sites": [["Ba", "2a", 0, 0, 0], ["Mn", "4i", 0, 0, 0.312], ["O", "2c", 0.5, 0.5, 0], ["O", "4j", 0.5, 0, 0.2043]], "relaxed_in": "r²SCAN+U (U = 1.7 eV on Mn)", "starting_structure": "a measured one from the Crystallography Open Database"}, "values": {"is_altermagnet": false, "largest_spin_moment_within_a_sphere_μB": 4.03}, "measured": ["Measured: ordered moment 4.7 μB (for Mn, roughly, at 3 K, by neutron diffraction, on a powder)."], "ground_state": {"method": "r²SCAN+U", "program": "dft", "energy_above_hull_meV_per_atom": 0, "magnetic_order": "antiferromagnetic"}, "notes_on_the_results": {"notes": ["It isn't an altermagnet, since a translation takes one spin's atoms to the other's, which makes the two spins' bands the same at every k-point. None of the orders that were searched is one.", "The remaining notes are on the crystal's structure and ground state.", "In its magnetic order, a distortion strains the crystal by up to 0.4%, which is averaged out in the structure that is given."]}}